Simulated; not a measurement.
{"formula": "C14H16", "space_group": "P-1", "property": "relaxed structure and formation energy", "method": {"name": "r²SCAN+rVV10", "program": "dft", "known_error": "On molecular and organic crystals with hydrogen in our tests, none with a Hubbard U, it put 14 formation energies 0.1 eV per atom below their measured enthalpies, and made volumes 5% too small, on average. Its competing phases and elements may have used any of our builds. Put on one zero, their energies agreed within 0.13 meV per atom in nine of ten, but about one magnetic run in fifty ended in another state."}, "notes": ["The hull is built from a list of measured and predicted phases of these elements, in the same method. Most of those were relaxed by a learned potential and then loosely by DFT, which in a few left the potential's cell as it was.", "The formation energy leaves out zero-point energy, which matters with so much hydrogen.", "The cohesive energy is relative to free atoms, and not to free molecules.", "An organic compound can lie far above the hull and still keep, since its bonds change only over high barriers.", "The groups are judged by their atoms' distances, and leave out bonds to metals.", "A label such as C1 counts that element's sites, in the structure's order.", "The formation energy is relative to graphite and H₂ molecules.", "Our list of phases has no other structure of this formula, so none was compared.", "In a crystal of molecules, the gap in r²SCAN+rVV10 was typically 35 to 45% narrower than by G₀W₀ in our tests."], "values": {"formation_energy_eV_per_atom": 0.052, "energy_above_hull_meV_per_atom": 224, "cohesive_energy_eV_per_atom": 4.79, "band_gap_eV": 4.44, "gap_is_direct": false, "least_direct_gap_eV": 4.49, "density_g_per_cm3": 1.26, "volume_Å3_per_atom": 8.09, "magnetic_order": "none", "covalent_groups_of_non_metals_per_formula_unit": {"C14H16": 1}, "dimensions_of_bonding": 0, "is_polar": false, "nearest_neighbours_Å": {"C–H": 1.08, "C–C": 1.34}, "neighbours": {"C1, C3 and C8": "1 H at 1.08 Å and 2 C (1 at 1.34 and 1 at 1.50 to 1.52 Å) (C–C–C 108 to 112°)", "C2": "1 H at 1.09 Å and 2 C at 1.34 and 1.48 Å (C–C–C 112°)", "C4 and C14": "4 C at 1.48 to 1.53 Å", "C5, C7, C12 and C13": "1 H at 1.09 Å and 3 C at 1.50 to 1.58 Å", "C6, C9, C10 and C11": "2 H at 1.08 to 1.09 Å (114 to 115° apart) and 2 C at 1.49 to 1.52 Å (C–C–C 59 to 60°)", "H1, H2, H3, H4, H5, H6, H7, H8, H9, H10, H11, H12, H13, H14, H15 and H16": "1 C at 1.08 to 1.09 Å"}, "lowest_mixture_of_other_formulas": [{"formula": "CH4", "space_group": "I-43m", "share_of_atoms": 0.667, "formation_energy_eV_per_atom": -0.258, "structure_is_from": "the Materials Project"}, {"formula": "C", "share_of_atoms": 0.333}], "energy_above_that_mixture_meV_per_atom": 224}, "measured": ["Measured at an unlisted temperature: a = 6.408 Å, b = 8.635 Å, c = 10.722 Å, α = 68.49°, β = 81.63° and γ = 73.35° (Grubba et al., Acta Crystallographica E, 2010; COD 2226448). The relaxed volume is 8.1% smaller. In the measured cell, the relaxed fractional coordinates put every atom but H within 0.20 Å of its measured place, and every H within 0.38 Å. A measured place of H is often rough, above all where it was found with X-rays, which hardly see H and put it too near the atom that it is bonded to.", "Measured: volume 8.60 Å³/atom (173 K, diffraction).", "Measured: volume 8.80 Å³/atom (293 K, diffraction)."], "structure": {"cell": {"a": 6.227, "b": 8.431, "c": 10.402, "alpha": 67.51, "beta": 81.26, "gamma": 74.58}, "sites": [["C", "2i", 0.0127, 0.1172, 0.1277], ["C", "2i", 0.0033, 0.2522, 0.1673], ["C", "2i", 0.146, 0.8231, 0.3846], ["C", "2i", 0.2228, 0.2508, 0.206], ["C", "2i", 0.2403, 0.9971, 0.1399], ["C", "2i", 0.2442, 0.3318, 0.3085], ["C", "2i", 0.2669, 0.8047, 0.2522], ["C", "2i", 0.2621, 0.8978, 0.4342], ["C", "2i", 0.3006, 0.4212, 0.1566], ["C", "2i", 0.2918, 0.2824, 0.7968], ["C", "2i", 0.3429, 0.4015, 0.6491], ["C", "2i", 0.3807, 0.0822, 0.197], ["C", "2i", 0.4647, 0.9302, 0.3355], ["C", "2i", 0.5073, 0.7742, 0.287], ["H", "2i", -0.0164, 0.7953, 0.424], ["H", "2i", 0.1264, 0.9059, 0.9084], ["H", "2i", 0.1432, 0.6445, 0.8301], ["H", "2i", 0.0912, 0.3926, 0.3532], ["H", "2i", 0.1864, 0.5414, 0.0986], ["H", "2i", 0.1524, 0.2208, 0.8142], ["H", "2i", 0.2297, 0.7092, 0.2171], ["H", "2i", 0.2378, 0.4192, 0.5683], ["H", "2i", 0.2108, 0.9411, 0.5219], ["H", "2i", 0.3118, 0.9863, 0.0399], ["H", "2i", 0.3148, 0.3189, 0.8823], ["H", "2i", 0.3807, 0.266, 0.3777], ["H", "2i", 0.4001, 0.5179, 0.6353], ["H", "2i", 0.395, 0.0522, 0.6243], ["H", "2i", 0.4753, 0.4138, 0.1227], ["H", "2i", 0.5258, 0.1122, 0.1269]], "relaxed_in": "r²SCAN+rVV10", "before_relaxation": {"source": "a measured one from the Crystallography Open Database", "space_group": "P-1", "cell": {"a": 6.408, "b": 8.635, "c": 10.722, "alpha": 68.49, "beta": 81.63, "gamma": 73.35}, "sites": [["C", "2i", 0.0008, 0.1074, 0.1457], ["C", "2i", 0.0006, 0.2409, 0.1768], ["C", "2i", 0.1605, 0.8283, 0.3888], ["C", "2i", 0.2191, 0.2398, 0.2046], ["C", "2i", 0.2228, 0.9864, 0.1496], ["C", "2i", 0.254, 0.3213, 0.2994], ["C", "2i", 0.2603, 0.8033, 0.2602], ["C", "2i", 0.2813, 0.9017, 0.4259], ["C", "2i", 0.2932, 0.4041, 0.1531], ["C", "2i", 0.3131, 0.2909, 0.8016], ["C", "2i", 0.348, 0.3997, 0.6568], ["C", "2i", 0.3707, 0.0719, 0.1933], ["C", "2i", 0.4667, 0.9282, 0.3241], ["C", "2i", 0.499, 0.7713, 0.2827], ["H", "2i", 0.0354, 0.7973, 0.4342], ["H", "2i", 0.1234, 0.9104, 0.8763], ["H", "2i", 0.1241, 0.6731, 0.8191], ["H", "2i", 0.126, 0.3768, 0.3423], ["H", "2i", 0.1888, 0.5099, 0.107], ["H", "2i", 0.1933, 0.2363, 0.8235], ["H", "2i", 0.2211, 0.7154, 0.2377], ["H", "2i", 0.2489, 0.4102, 0.5921], ["H", "2i", 0.2563, 0.9323, 0.5024], ["H", "2i", 0.2709, 0.978, 0.0608], ["H", "2i", 0.3434, 0.3275, 0.871], ["H", "2i", 0.3801, 0.2648, 0.3544], ["H", "2i", 0.399, 0.5014, 0.6396], ["H", "2i", 0.4042, 0.0598, 0.645], ["H", "2i", 0.4431, 0.3978, 0.1191], ["H", "2i", 0.4878, 0.0965, 0.1251]]}}, "notes_on_the_results": {"notes": ["DFT reaches this structure both by itself and after a learned potential has taken the relaxation's first steps. No distortion of lower symmetry was looked for, except any that an order of spins or orbitals brings, so the crystal may be unstable against one.", "Its volume ends 8% smaller than in the measured structure from which it began. The calculation leaves out thermal and zero-point expansion.", "The strongest bonds, judged by their lengths, form separate C₁₄H₁₆ groups, and the shortest contact between those is H–H at 2.11 Å. Between atoms other than H it is C–C at 3.48 Å.", "No moments survive from a start with parallel spins.", "The band gap is indirect, from the zone-boundary point k = (0, 0.5, 0.5) to the zone-boundary point k = (0.5, 0, 0). The least direct gap lies at Γ. Here k is in the reciprocal axes of the conventional cell."]}, "run_times": {"relaxation_and_ground_state": ["The learned potential PET-MAD, first guess at the structure, which DFT may not use (60 atoms): 35 s on 4 vCPUs (Intel Xeon).", "r²SCAN+rVV10 single point, 2 runs (60 atoms, 24 k-points, spin-polarised): 6 to 7 s each on 16 vCPUs (AMD EPYC).", "r²SCAN+rVV10 relaxation, 3 runs (60 atoms): from 11 s (96 k-points, 2 steps) to 32 s (24 k-points, 13 steps) on 16 vCPUs, summing to 61 s.", "r²SCAN+rVV10 single point with band energies, 2 runs (60 atoms, 24 k-points): 7 s (bands at 39 k-points) and 38 s (bands at 90 k-points) on 16 vCPUs.", "Together these used 34 vCPU-minutes."]}}